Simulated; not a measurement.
{"formula": "LaPtP", "space_group": "P6_3/mmc", "property": "relaxed structure and formation energy", "method": {"name": "r²SCAN", "program": "our DFT code", "known_error": "On compounds other than oxides and halides in our tests, it missed measured formation enthalpies by 0.06 eV per atom and volumes by 1.6% on average. Its competing phases and elements may have used one too. Put on one zero, their energies agreed within 0.13 meV per atom in nine of ten, but about one magnetic run in fifty ended in another state."}, "notes": ["A learned potential took the relaxation's first steps, and DFT finished it. No distortion of lower symmetry was looked for, except any that an order of spins or orbitals brings, so the crystal may be unstable against one.", "The values with spin–orbit coupling rest on a further run, with no atom moved. All the others leave it out. In our tests on six compounds, our DFT code and VASP differed by 0.01 eV per atom on average in the coupling's effect on the formation energy.", "The hull is built from a list of measured and predicted phases of these elements, in the same method. Most of those were relaxed by a learned potential and then loosely by DFT, which in a few left the potential's cell as it was.", "In our tests the cohesive energies of 22 transition metals missed by 0.4 eV per atom on average, and a compound carries its elements' errors in proportion.", "The states at the Fermi level are averaged over about 0.1 eV.", "The formation energy is relative to double hcp La, fcc Pt and black P (measured enthalpies usually start from red P or else from white P, which lies higher).", "The relaxed crystal is itself among the listed phases, one from the Materials Project."], "values": {"formation_energy_eV_per_atom": -1.553, "energy_above_hull_meV_per_atom": 0, "cohesive_energy_eV_per_atom": 5.89, "band_gap_eV": 0.0, "states_at_fermi_level_per_eV_per_atom": 0.28, "unenhanced_sommerfeld_coefficient_mJ_per_K2_per_mol_of_atoms": 0.67, "density_g_per_cm3": 9.52, "volume_Å3_per_atom": 21.23, "magnetic_order": "none", "formation_energy_with_spin_orbit_eV_per_atom": -1.537, "band_gap_with_spin_orbit_eV": 0.0, "states_at_fermi_level_with_spin_orbit_per_eV_per_atom": 0.29, "dimensions_of_bonding": 3, "is_polar": false, "nearest_neighbours_Å": {"Pt–P": 2.44, "La–Pt": 3.19}, "neighbours": {"La": "6 Pt at 3.19 Å and 6 P at 3.19 Å [LaP₆ octahedron, angles 83 to 97°]", "Pt": "3 P at 2.44 Å and 6 La at 3.19 Å [PtP₃ trigonal plane]", "P": "3 Pt at 2.44 Å and 6 La at 3.19 Å"}, "lowest_mixture_of_other_formulas": [{"formula": "La3Pt4P2", "space_group": "C2/m", "share_of_atoms": 0.375, "formation_energy_eV_per_atom": -1.416, "structure_is_from": "Alexandria"}, {"formula": "La2Pt4P3", "space_group": "I-4m2", "share_of_atoms": 0.375, "formation_energy_eV_per_atom": -1.27, "structure_is_by_analogy": true}, {"formula": "LaP", "space_group": "Fm-3m", "share_of_atoms": 0.25, "formation_energy_eV_per_atom": -1.823, "structure_is_from": "the Materials Project"}], "energy_above_that_mixture_meV_per_atom": -90}, "structure": {"cell": {"a": 4.222, "c": 8.251}, "sites": [["La", "2a", 0, 0, 0], ["Pt", "2c", "1/3", "2/3", 0.25], ["P", "2d", "1/3", "2/3", 0.75]], "relaxed_in": "r²SCAN", "before_relaxation": {"source": "a calculated one from the Materials Project", "space_group": "P6_3/mmc", "cell": {"a": 4.217, "c": 8.257}, "sites": [["La", "2a", 0, 0, 0], ["Pt", "2c", "1/3", "2/3", 0.25], ["P", "2d", "1/3", "2/3", 0.75]]}}, "notes_on_the_results": {"notes": ["Through its 6 P, La shares faces with 2 La, edges with 6 La and 6 Pt, and corners with 12 La (La–P–La 135°) and 6 Pt. Through its 3 P, Pt shares edges with 6 La, and corners with 6 La and 6 Pt (Pt–P–Pt 120°).", "No lower state came from starting with parallel spins.", "Its electrons could fill whole bands, but these overlap the next by at least 1.21 eV."]}, "run_times": {"relaxation_and_ground_state": ["Our DFT code, r²SCAN single point, 5 runs (6 atoms): from 9 s (405 k-points, light settings) to 15 s (405 k-points, spin-polarised, light settings) on 4 vCPUs (AMD EPYC), summing to 57 s.", "Our DFT code, r²SCAN relaxation (6 atoms, 405 k-points, 5 steps): 16 s on 4 vCPUs (AMD EPYC).", "Our DFT code, r²SCAN single point with band energies (6 atoms, 500 k-points, bands at 158 k-points): 12 s on 4 vCPUs (AMD EPYC).", "Our DFT code, r²SCAN single point with density of states (6 atoms, 196 k-points, 1,568-point k-mesh for the density of states): 11 s on 4 vCPUs (AMD EPYC).", "Our DFT code, r²SCAN+SOC single point with density of states (6 atoms, 196 k-points, 1,568-point k-mesh for the density of states): 15 s on 16 vCPUs (AMD EPYC).", "Together these used 10 vCPU-minutes."]}}